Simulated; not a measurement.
{"formula": "Fe3Si", "space_group": "Pm-3m", "property": "orbital make-up of the electronic states", "method": {"name": "r²SCAN, with Löwdin's projections of the states", "program": "our DFT code", "known_error": "In our tests on 61 crystals, our DFT code and VASP agreed within 0.05 eV on a centre and 1 point on a share nine times in ten, but another choice of orbitals often changes a share by 10 to 60% of itself, and typically moves a centre by 0.1 eV, or by 0.3 for an early metal's d and 0.7 for a metal's p."}, "notes": ["Our DFT code projects the states on free atoms' orbitals, made orthogonal by Löwdin's method, and our own script averages over energy, so counts and shares are approximate.", "A shell's centre is the mean energy of the middle 80% of its filled states, over all its element's atoms, and its marks are the means around their 10% and 90% points. Its count includes its share of the bonds, so a formally empty shell has one too.", "Energies are from the Fermi level, and states are counted down to −12 eV, or −17 for Si 3p. A shell may have gaps between its marks, so its centre is a mean and needn't be a level. Weight in a distant band can pull a mark far out, and the centre too.", "Densities of states are of both spins, and are converged to about 5%, except beside narrow peaks and in dips. Those at the Fermi level are averaged over about 0.1 eV, so beside a steep edge they take in its tail.", "The rest of the states lies in shells that aren't named, such as most elements' outer s, or in no orbital, as between the atoms. Most metals' empty p shells aren't projected on, so their neighbours' counts and shares take in part of that weight.", "The remaining notes are on the crystal's structure and ground state.", "r²SCAN puts the magnetic metals Cr, Fe and Co too low in energy beside many of their compounds, so one that has been made can seem unstable, most of all where that element is among its competing phases.", "r²SCAN can give a metal moments that are too large, or that the real one lacks, and can choose the wrong order."], "caution": "The crystal's structure or ground state is in some doubt; see the notes after the results.", "values": {"filled_shells": {"Fe 3d": {"electrons_per_atom": 6.8, "centre_eV": -2.99, "lower_mark_eV": -5.2, "upper_mark_eV": -1.1}, "Si 3p": {"electrons_per_atom": 3.3, "centre_eV": -4.75, "lower_mark_eV": -7.2, "upper_mark_eV": -1.4}}, "states_at_the_fermi_level_per_eV_per_atom": 0.48, "mean_states_per_eV_per_atom_in_ranges_from_the_fermi_level": {"−1.5 to 0 eV": 0.69, "−0.3 to 0 eV": 0.46, "0 to 0.3 eV": 0.54, "0 to 1.5 eV": 0.87}, "shares_at_the_fermi_level_percent": {"Fe 3d": 73, "Si 3p": 16, "the rest": 10}, "states_at_the_fermi_level_per_eV_per_atom_of_its_element": {"Fe 3d": 0.47, "Si 3p": 0.31}}, "structure": {"cell": {"a": 3.597}, "sites": [["Fe", "3c", 0, 0.5, 0.5], ["Si", "1a", 0, 0, 0]], "relaxed_in": "r²SCAN", "starting_structure": "a calculated one from the Alexandria database"}, "ground_state": {"method": "r²SCAN", "program": "our DFT code", "energy_above_hull_meV_per_atom": 14, "magnetic_order": "ferromagnetic"}, "notes_on_the_results": {"notes": ["Within 1.5 eV of the Fermi level the density of states, per eV and atom and averaged over about 0.1 eV, is highest (1.34) at +1.15 eV. Within 1.5 eV of the Fermi level it is lowest (0.35) at −0.50 eV.", "The remaining notes are on the crystal's structure and ground state.", "The crystal's relaxation moved far from the starting structure.", "The crystal's relaxation began in space group P4/mmm with 4 atoms in the primitive cell, and ended within 0.03 Å of the higher symmetry of space group Pm-3m.", "The crystal lies 14 meV per atom above another structure of this formula, one from our own calculations in space group Pm-3n."]}, "run_times": {"this_property": ["Our DFT code, r²SCAN single point with density of states (4 atoms, 10×10×10 k-mesh, 18×18×18 k-mesh for the density of states, spin-polarised): 21 s on 4 vCPUs (AMD EPYC)."]}}